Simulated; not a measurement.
{"formula": "Y4Cu2AgAl", "space_group": "R-3m", "property": "plasma frequency and Fermi velocity", "method": {"name": "r²SCAN", "program": "The DFT code and BoltzTraP2 26.3.1", "known_error": "In our tests on 28 metals, its plasma frequencies missed the measured ones by 13% in the median and were mostly too high, most of all in the magnets Fe and FeSn, at 1.7 and 2.6 times the measured."}, "notes": ["BoltzTraP2 interpolated the bands from 826 irreducible k-points. The sums over the Fermi surface are at 300 K, without spin–orbit coupling. The plasma frequency is Drude's, unscreened. All electrons are taken to have one mean free path λ, which isn't calculated. Correlations that make electrons heavier are left out."], "structure": {"cell": {"a": 5.012, "c": 24.726}, "sites": [["Y", "6c", 0, 0, 0.1239], ["Y", "6c", 0, 0, 0.3747], ["Cu", "6c", 0, 0, 0.2446], ["Ag", "3a", 0, 0, 0], ["Al", "3b", 0, 0, 0.5]], "relaxed_in": "r²SCAN", "starting_structure": "a calculated one from the Alexandria database"}, "values": {"plasma_frequency_eV": 3.37, "rms_fermi_velocity_1e5_m_per_s": 3.84, "resistivity_times_mean_free_path_1e-16_ohm_m2": 18.0, "lowest_plasma_frequency_eV": 3.21, "highest_plasma_frequency_eV": 3.45, "resistivity_times_mean_free_path_along_best_axis_1e-16_ohm_m2": 17.3, "resistivity_times_mean_free_path_along_worst_axis_1e-16_ohm_m2": 19.7}, "ground_state": {"method": "r²SCAN", "program": "dft", "energy_above_hull_meV_per_atom": 42, "magnetic_order": "none"}, "notes_on_the_results": {"notes": ["The plasma frequency is 3.45 eV in the ab plane and 3.21 along c, with a root mean square of 3.37. On their own k-mesh, these sums have 0.66 states per eV and atom at the Fermi level.", "The resistivity times λ is 17.3 × 10⁻¹⁶ Ω m² in the ab plane and 19.7 along c, with a harmonic mean of 18.0."]}, "run_times": {"this_property": ["r²SCAN single point with band energies (8 atoms, 256 k-points, bands at 58 k-points): 14 s on 4 vCPUs (AMD EPYC).", "r²SCAN single point with band energies, 6 runs (8 atoms, 256 k-points): from 8 s (bands at 132 k-points) to 16 s (bands at 826 k-points) on 16 vCPUs (AMD EPYC), summing to 70 s.", "BoltzTraP2, band interpolation and Boltzmann transport, 4 runs (8 atoms, 5 bands): from 3 s (58 irreducible k-points) to 6 s (826 irreducible k-points) on 4 vCPUs (AMD EPYC), summing to 17 s.", "Together these used 21 vCPU-minutes."]}}